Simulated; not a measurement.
{"formula": "Zn4Si2O7(OH)2·H2O", "space_group": "Imm2", "property": "piezoelectric response", "method": {"name": "r²SCAN, from the Berry phases and stresses of strained cells, the Born charges and the vibrations at Γ, at 0 K", "program": "dft", "known_error": "In our tests of r²SCAN on three crystals like wurtzite, d₃₃ was 2 to 20% from the measured one, and a soft crystal's coefficients, or those whose electrons' and atoms' parts largely cancel, can be much further off."}, "notes": ["The H nuclei's zero-point motion is left out, and can change the response greatly where a hydrogen bond is short or a group of atoms turns easily.", "The coefficients are the independent ones of one domain, in Voigt's notation, with x along a and y in the plane of a and b. e is for a held strain, and d for a free crystal. Both change sign in the inverted crystal.", "The remaining notes are on the crystal's structure and ground state.", "The gap in r²SCAN is typically 20 to 30% too narrow, by our tests."], "structure": {"cell": {"a": 8.423, "b": 10.719, "c": 5.089}, "sites": [["Zn", "8e", 0.2029, 0.1623, 0], ["H", "4c", 0.3778, 0, 0.1736], ["H", "4c", 0.411, 0, 0.6481], ["Si", "4d", 0, 0.1465, 0.507], ["O", "2a", 0, 0, 0.5937], ["O", "2b", 0, 0.5, 0.0269], ["O", "4c", 0.3042, 0, 0.0276], ["O", "4d", 0, 0.165, 0.191], ["O", "8e", 0.1599, 0.2061, 0.6343]], "relaxed_in": "r²SCAN", "starting_structure": "a measured one from the Crystallography Open Database"}, "values": {"largest_longitudinal_e_C_per_m2": 0.67, "largest_longitudinal_d_pC_per_N": 8.1, "largest_shear_d_pC_per_N": 8.4, "size_of_hydrostatic_d_pC_per_N": 3.0, "largest_longitudinal_g_mV_m_per_N": 152, "largest_thickness_coupling_k2_percent": 7.4, "largest_shear_thickness_coupling_k2_percent": 4.8, "largest_clamped_film_e31f_C_per_m2": 0.44, "largest_harvesting_figure_GPa": 3.9, "e_C_per_m2": {"e15": 0.0, "e24": 0.01, "e31": 0.06, "e32": 0.12, "e33": -0.67}, "d_pC_per_N": {"d15": 0.0, "d24": 0.4, "d31": 2.8, "d32": 2.3, "d33": -8.1}, "elastic_constants_GPa": {"C11": 116, "C12": 87.0, "C13": 56.6, "C22": 150, "C23": 57.7, "C33": 119, "C44": 16.5, "C55": 29.5, "C66": 21.9}}, "ground_state": {"method": "r²SCAN", "program": "dft", "energy_above_hull_meV_per_atom": 14, "magnetic_order": "none"}, "notes_on_the_results": {"notes": ["The longitudinal e is largest in size along c, at −0.67 C/m². Of that, +0.24 comes from the electrons with the atoms held, and −0.91 from the atoms' shifts.", "A plate's most nearly longitudinal thickness vibration has a coupling k² of up to 7.4%, with the plate's normal along c. Along it, the static permittivity with the cell held is 5.3, and the stiffness against stretching is 119 GPa. A shear thickness vibration's k² is up to 4.8%, with the normal along (x, y, z) = (0.60, 0.00, 0.80). Its motion is along (x, y, z) = (0.82, 0.00, −0.57), with an e of 0.27 C/m² in size and a stiffness at zero field of 30.3 GPa. The static permittivity along that normal is 5.4.", "In a film that its substrate holds in the plane, the transverse coefficient e₃₁,f, which is the charge on its faces for a stretch in the plane, is up to 0.44 C/m² in size, with the film's normal along c. With that normal, e₃₁,f is +0.44 C/m² for a stretch along (x, y, z) = (0.00, 1.00, 0.00), against +0.38 for one across that. Of the +0.44, −0.22 comes from the electrons with the atoms held, and +0.66 from the atoms' shifts. The harvesting figure e₃₁,f²/ε is up to 3.9 GPa, with the normal along c, where the film's relative permittivity is 5.8.", "In size, the largest longitudinal d is 8.1 pC/N, along c. The largest voltage coefficient g of a plate with electrodes on its faces, which is d over the free crystal's permittivity, both along its normal, is 152 mV m/N, along c. The largest shear coefficient of any cut is 8.4 pC/N in size, with the field along (x, y, z) = (0.58, 0.00, 0.82), and the shear in a plane that contains the field. The hydrostatic coefficient, which is the polarisation that an equal pressure on all sides gives, is 3.0 pC/N in size. For a field along the polar axis, in whichever sense gives the larger result, the least of the three principal strain coefficients is −2.8 pC/N."]}, "run_times": {"this_property": ["r²SCAN DFPT Γ-point phonons, permittivity and Born charges with their ground state (20 atoms, 45 k-points, further k-points of its own for the field's response): 1.9 min on 4 vCPUs (Intel Xeon 6975P-C).", "r²SCAN single point with Berry-phase polarisation, 4 runs (20 atoms, 5×5×5 k-mesh): 31 to 42 s each on 4 vCPUs (Intel Xeon), summing to 2.6 min.", "r²SCAN single point with Berry-phase polarisation, 3 runs (20 atoms, 5×5×5 k-mesh): 13 to 21 s each on 16 vCPUs (Intel Xeon), summing to 50 s.", "Together these used 31 vCPU-minutes."]}}